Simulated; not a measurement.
{"material": "amorphous Ga₀.₈Mg₀.₂O₁.₀₂N₀.₂₅ on 4H-SiC", "family": "amorphous insulators on GaN and silicon carbide", "design": {"channel": "4H-SiC", "host": "Ga", "guest": "Mg", "share": 0.2, "nitrogen": 0.2}, "what": "one cell of amorphous Ga₀.₈Mg₀.₂O₁.₀₂N₀.₂₅", "formula": "Ga44Mg11N14O56", "method": "Quenched from the melt with the learned potential PET-MAD, which also gave the vibrations, and relaxed with its cell in r²SCAN (our DFT code). The gap with vibrations is from one snapshot, so its difference from the gap at rest is noisy. A gap is at Γ. It passes over one filled level for every 20 anions, and up to as many empty ones that are spread over fewer than ten atoms. The optical permittivity is from r²SCAN in VASP.", "check_against_measurements": {"summary": "Barriers for holes were compared with 18 photoemission values from three groups, mostly of simple oxides on GaN. A change of insulator within one group's values was 0.63 eV off, against 1.03 eV for predicting no change, but among the metal oxides alone it was hardly better than predicting no change. Barriers for electrons failed the same check (1.6 eV off, no better than no change), and oxynitrides, the interface's own dipole and the other properties are unchecked.", "properties": {"barrier for holes": {"bar": "missed, with an error in a change of 0.63 eV, where 0.5 was allowed and predicting no change gives 1.03", "least_change_taken_as_resolved": "0.65 eV"}}, "failed": {"barrier for electrons": "an error in a change of 1.63 eV, against a bar of 0.50 and 1.60 for predicting no change"}}, "known_limit": "Against 12 measured cases on GaN and SiC, ten of this method's conduction edges were within about 0.8 eV, as often high as low. MgO's was about 3 eV too low, and that of an oxide of Al and Ti 1.5 eV too high. So a change in the barrier for electrons between insulators was no better than predicting none.", "caveats": ["By our own rule, a cell is partly crystallised if its cations' strongest Bragg peak is over half a perfect crystal's. Glassy ones have 0.15 to 0.4 of it, and some lie between.", "The hybrid's gaps of these glasses can miss those of real films by about 2 eV either way. Silica's is 9.9 eV against a measured 8.9 (Afanas'ev and Stesmans, 2000), and MgO's barriers on GaN are 2.3 eV for holes and 0.1 for electrons, against a measured 1.2 and 2.8 (Supardan and colleagues, 2019)."], "quench_ps": 14.7, "partly_crystallised": false, "density_g_cm3": 4.803, "optical_permittivity_zz": 3.718, "gap_ev": {"r2scan": 2.354, "hse06": 3.343, "dielectric_dependent_pbe0": 4.248, "dielectric_dependent_pbe0_with_vibrations": 4.124}, "cations": {"Ga": {"anions_around": 4.295, "median_bond_angstrom": 1.902}, "Mg": {"anions_around": 4.636, "median_bond_angstrom": 2.058}}, "largest_force_left_ev_angstrom": 0.054, "structure_from_learned_potential": {"lattice_angstrom": [[11.572, 0.0, 0.0], [0.0, 11.572, 0.0], [0.0, 0.0, 11.572]], "sites_fractional": [["Ga", 0.696, 0.5245, 0.5841], ["N", 0.1962, 0.8749, 0.4013], ["O", 0.018, 0.535, 0.8817], ["O", 0.7359, 0.8117, 0.336], ["Ga", 0.6855, 0.6487, 0.0395], ["Ga", 0.8838, 0.6711, 0.4961], ["O", 0.6761, 0.8124, 0.102], ["Ga", 0.1776, 0.379, 0.6658], ["Ga", 0.8801, 0.1864, 0.0348], ["Ga", 0.9466, 0.0591, 0.2285], ["Ga", 0.8639, 0.0047, 0.6639], ["O", 0.7635, 0.5069, 0.979], ["O", 0.0733, 0.478, 0.5794], ["O", 0.3102, 0.1188, 0.0257], ["Mg", 0.673, 0.1281, 0.8235], ["Ga", 0.054, 0.8113, 0.3389], ["Ga", 0.683, 0.1479, 0.163], ["O", 0.0442, 0.278, 0.6991], ["Ga", 0.9559, 0.592, 0.2342], ["Ga", 0.5235, 0.7562, 0.8608], ["N", 0.958, 0.8144, 0.4727], ["Ga", 0.4323, 0.9634, 0.696], ["O", 0.8111, 0.1369, 0.7251], ["O", 0.3442, 0.98, 0.5601], ["O", 0.5594, 0.9669, 0.4466], ["Mg", 0.5465, 0.3958, 0.7136], ["O", 0.1043, 0.0538, 0.2165], ["Mg", 0.4147, 0.1389, 0.1567], ["O", 0.8296, 0.4583, 0.6351], ["O", 0.9354, 0.8922, 0.2482], ["Mg", 0.7856, 0.2875, 0.6443], ["O", 0.2815, 0.3971, 0.5315], ["O", 0.2017, 0.6379, 0.4164], ["Ga", 0.4939, 0.6852, 0.6114], ["O", 0.5737, 0.5673, 0.6776], ["O", 0.5544, 0.0654, 0.6997], ["O", 0.136, 0.8937, 0.9269], ["O", 0.3345, 0.6621, 0.6132], ["O", 0.7197, 0.2148, 0.0123], ["Ga", 0.3128, 0.3788, 0.1719], ["Ga", 0.3085, 0.6049, 0.7594], ["O", 0.508, 0.7239, 0.4587], ["N", 0.4427, 0.1999, 0.4654], ["Ga", 0.6897, 0.3612, 0.9417], ["Ga", 0.8251, 0.8261, 0.1535], ["Ga", 0.5916, 0.9302, 0.0328], ["Mg", 0.312, 0.9608, 0.9722], ["Ga", 0.2, 0.481, 0.4296], ["Ga", 0.227, 0.6398, 0.2348], ["Ga", 0.579, 0.2729, 0.442], ["O", 0.6836, 0.7229, 0.8874], ["O", 0.2516, 0.6524, 0.0673], ["Mg", 0.3103, 0.3171, 0.8637], ["Mg", 0.7269, 0.6252, 0.3212], ["O", 0.3056, 0.5022, 0.2814], ["O", 0.5784, 0.3993, 0.0516], ["Ga", 0.0467, 0.3421, 0.2127], ["O", 0.2635, 0.8799, 0.1159], ["N", 0.1519, 0.8466, 0.6355], ["Ga", 0.0289, 0.2406, 0.853], ["Ga", 0.2864, 0.8927, 0.2676], ["O", 0.9915, 0.4707, 0.1295], ["N", 0.0116, 0.1111, 0.9623], ["O", 0.6755, 0.3101, 0.7917], ["O", 0.4341, 0.621, 0.8566], ["Ga", 0.4241, 0.0458, 0.4346], ["Ga", 0.9201, 0.4716, 0.9819], ["O", 0.2038, 0.6928, 0.8361], ["Ga", 0.3945, 0.7375, 0.08], ["Ga", 0.2293, 0.7534, 0.5212], ["N", 0.4592, 0.8503, 0.9798], ["O", 0.6966, 0.1837, 0.5149], ["O", 0.8146, 0.0563, 0.1317], ["O", 0.8974, 0.8479, 0.0036], ["Mg", 0.967, 0.5272, 0.7173], ["O", 0.4444, 0.2998, 0.2115], ["Ga", 0.8417, 0.9157, 0.4158], ["O", 0.719, 0.66, 0.5021], ["Ga", 0.9917, 0.8142, 0.6449], ["Ga", 0.0282, 0.1919, 0.5502], ["N", 0.9126, 0.8952, 0.7769], ["Mg", 0.1327, 0.7839, 0.0599], ["Mg", 0.4566, 0.6137, 0.3322], ["O", 0.5089, 0.8148, 0.7079], ["O", 0.6108, 0.3906, 0.5461], ["Ga", 0.4626, 0.492, 0.9708], ["O", 0.0087, 0.0385, 0.5904], ["Ga", 0.2042, 0.8429, 0.7887], ["Ga", 0.3126, 0.2358, 0.546], ["O", 0.5591, 0.0558, 0.1283], ["Ga", 0.6391, 0.8211, 0.4641], ["N", 0.0756, 0.7023, 0.2167], ["Ga", 0.7856, 0.8486, 0.8775], ["O", 0.3198, 0.9521, 0.8026], ["O", 0.9324, 0.2333, 0.1889], ["O", 0.8665, 0.0687, 0.3674], ["O", 0.2356, 0.4674, 0.7868], ["Ga", 0.8046, 0.2151, 0.3888], ["O", 0.8147, 0.6562, 0.1631], ["O", 0.2827, 0.2533, 0.7011], ["Ga", 0.9544, 0.4342, 0.4698], ["O", 0.4619, 0.3851, 0.8519], ["O", 0.0777, 0.4143, 0.3522], ["O", 0.3414, 0.0475, 0.2915], ["N", 0.7538, 0.9273, 0.5594], ["Ga", 0.1724, 0.986, 0.5336], ["O", 0.1564, 0.2899, 0.934], ["O", 0.9269, 0.6713, 0.6512], ["N", 0.9095, 0.2818, 0.489], ["Ga", 0.6423, 0.0443, 0.5672], ["O", 0.369, 0.7369, 0.2486], ["O", 0.3167, 0.4379, 0.0239], ["Ga", 0.9906, 0.9562, 0.9139], ["O", 0.9048, 0.3186, 0.9315], ["Mg", 0.1812, 0.5386, 0.9427], ["O", 0.5229, 0.6209, 0.0631], ["N", 0.6737, 0.2603, 0.2894], ["Ga", 0.5843, 0.3854, 0.2115], ["O", 0.6845, 0.973, 0.906], ["Ga", 0.1941, 0.1463, 0.311], ["Ga", 0.162, 0.1704, 0.048], ["N", 0.1775, 0.1517, 0.4763], ["O", 0.5924, 0.523, 0.2912], ["N", 0.1913, 0.2664, 0.1904], ["N", 0.8872, 0.555, 0.3797]]}, "structure_after_r2scan": {"lattice_angstrom": [[11.696, -0.161, -0.052], [-0.161, 11.654, -0.094], [-0.052, -0.094, 11.233]], "sites_fractional": [["Ga", 0.695, 0.5253, 0.5854], ["N", 0.1923, 0.8777, 0.3951], ["O", 0.021, 0.533, 0.8876], ["O", 0.7366, 0.8096, 0.3336], ["Ga", 0.6849, 0.6462, 0.0371], ["Ga", 0.8851, 0.6706, 0.4981], ["O", 0.6756, 0.8102, 0.1019], ["Ga", 0.1836, 0.3795, 0.6746], ["Ga", 0.8764, 0.1896, 0.0309], ["Ga", 0.944, 0.0606, 0.2234], ["Ga", 0.8629, 0.0097, 0.6646], ["O", 0.7602, 0.5041, 0.9756], ["O", 0.0794, 0.4796, 0.5825], ["O", 0.308, 0.1312, 0.0186], ["Mg", 0.6754, 0.127, 0.8255], ["Ga", 0.0513, 0.8113, 0.3324], ["Ga", 0.6809, 0.1482, 0.1572], ["O", 0.0486, 0.2808, 0.6979], ["Ga", 0.9592, 0.5906, 0.2314], ["Ga", 0.5251, 0.7535, 0.8598], ["N", 0.9554, 0.8154, 0.4703], ["Ga", 0.4384, 0.9586, 0.6936], ["O", 0.8172, 0.1414, 0.7321], ["O", 0.3458, 0.9697, 0.5559], ["O", 0.5584, 0.9647, 0.4389], ["Mg", 0.5396, 0.3927, 0.7058], ["O", 0.1009, 0.0607, 0.2032], ["Mg", 0.4164, 0.1437, 0.1565], ["O", 0.8302, 0.4614, 0.6342], ["O", 0.9353, 0.896, 0.2465], ["Mg", 0.7889, 0.2893, 0.6477], ["O", 0.2827, 0.3957, 0.536], ["O", 0.1969, 0.6419, 0.4189], ["Ga", 0.4864, 0.6783, 0.6127], ["O", 0.5696, 0.5648, 0.6769], ["O", 0.5588, 0.0627, 0.6995], ["O", 0.1343, 0.9129, 0.9265], ["O", 0.3267, 0.6704, 0.6215], ["O", 0.7161, 0.2146, 0.0041], ["Ga", 0.3171, 0.3776, 0.1878], ["Ga", 0.2938, 0.6195, 0.7759], ["O", 0.511, 0.7194, 0.4585], ["N", 0.4459, 0.1942, 0.4769], ["Ga", 0.6812, 0.3606, 0.9365], ["Ga", 0.8242, 0.8219, 0.1535], ["Ga", 0.5929, 0.9264, 0.0337], ["Mg", 0.318, 0.9659, 0.9755], ["Ga", 0.1973, 0.4878, 0.4445], ["Ga", 0.2258, 0.6389, 0.2369], ["Ga", 0.5793, 0.2691, 0.4397], ["O", 0.6826, 0.7191, 0.882], ["O", 0.2579, 0.6346, 0.0672], ["Mg", 0.3185, 0.2896, 0.8824], ["Mg", 0.7299, 0.6244, 0.3211], ["O", 0.3099, 0.507, 0.2898], ["O", 0.5757, 0.3948, 0.0515], ["Ga", 0.049, 0.3414, 0.2168], ["O", 0.2635, 0.871, 0.1062], ["N", 0.1496, 0.8558, 0.6336], ["Ga", 0.0266, 0.2424, 0.8528], ["Ga", 0.2859, 0.8892, 0.2616], ["O", 0.9943, 0.4659, 0.1278], ["N", 0.0083, 0.1161, 0.962], ["O", 0.6702, 0.3096, 0.7825], ["O", 0.4303, 0.6207, 0.8588], ["Ga", 0.4248, 0.0426, 0.4337], ["Ga", 0.914, 0.4709, 0.9806], ["O", 0.2048, 0.7207, 0.8517], ["Ga", 0.3949, 0.7306, 0.0762], ["Ga", 0.2299, 0.7623, 0.5212], ["N", 0.4598, 0.8468, 0.9797], ["O", 0.6979, 0.1858, 0.5156], ["O", 0.8107, 0.0601, 0.1262], ["O", 0.8921, 0.8506, 0.002], ["Mg", 0.973, 0.5294, 0.7189], ["O", 0.447, 0.2998, 0.2248], ["Ga", 0.8429, 0.9162, 0.4141], ["O", 0.7231, 0.661, 0.506], ["Ga", 0.9912, 0.8207, 0.6447], ["Ga", 0.0289, 0.1933, 0.5485], ["N", 0.9096, 0.898, 0.774], ["Mg", 0.1478, 0.7625, 0.0257], ["Mg", 0.4598, 0.6136, 0.3243], ["O", 0.5111, 0.8132, 0.7054], ["O", 0.6078, 0.3941, 0.5377], ["Ga", 0.46, 0.4886, 0.9702], ["O", 0.0051, 0.0425, 0.5891], ["Ga", 0.2043, 0.8637, 0.7877], ["Ga", 0.314, 0.2361, 0.5498], ["O", 0.5547, 0.057, 0.1232], ["Ga", 0.6399, 0.8201, 0.4653], ["N", 0.0776, 0.7013, 0.2078], ["Ga", 0.7828, 0.8483, 0.8733], ["O", 0.3278, 0.9639, 0.8032], ["O", 0.9321, 0.2347, 0.1907], ["O", 0.8657, 0.0701, 0.3663], ["O", 0.2309, 0.4778, 0.7945], ["Ga", 0.8058, 0.2155, 0.3868], ["O", 0.8159, 0.6546, 0.159], ["O", 0.2807, 0.2521, 0.7095], ["Ga", 0.9549, 0.4367, 0.4711], ["O", 0.459, 0.3795, 0.8497], ["O", 0.0795, 0.4217, 0.3544], ["O", 0.3393, 0.0475, 0.2864], ["N", 0.7515, 0.9305, 0.5574], ["Ga", 0.171, 0.9887, 0.5306], ["O", 0.1518, 0.2998, 0.941], ["O", 0.9388, 0.6724, 0.6536], ["N", 0.9128, 0.2836, 0.4888], ["Ga", 0.6427, 0.0452, 0.5618], ["O", 0.3686, 0.7393, 0.2499], ["O", 0.3245, 0.422, 0.0319], ["Ga", 0.9874, 0.9591, 0.9166], ["O", 0.903, 0.3186, 0.9272], ["Mg", 0.1738, 0.483, 0.9607], ["O", 0.5247, 0.6169, 0.0658], ["N", 0.6751, 0.2593, 0.2873], ["Ga", 0.5876, 0.3846, 0.2144], ["O", 0.6836, 0.9694, 0.9034], ["Ga", 0.1956, 0.1436, 0.3099], ["Ga", 0.1556, 0.1685, 0.0532], ["N", 0.1784, 0.1504, 0.4783], ["O", 0.5951, 0.5236, 0.2917], ["N", 0.1923, 0.2684, 0.1976], ["N", 0.8882, 0.554, 0.3782]]}, "run_times": ["r²SCAN and HSE06 on the channel's crystal in our DFT code (8 atoms): 8 s on 16 vCPUs (Intel Xeon).", "melt, quench and vibrations of the glass with PET-MAD, 6 runs (125 atoms): 1,481 to 2,695 s each on 4 vCPUs (AMD EPYC, Intel Xeon).", "r²SCAN relaxation of the glass in our DFT code, 6 runs (125 atoms): 164 to 1,038 s each on 16 vCPUs (AMD EPYC, Intel Xeon).", "levels of the glass in our DFT code, once with HSE06 and twice with dielectric-dependent PBE0, 6 runs (125 atoms): 477 to 850 s each on 16 vCPUs (AMD EPYC, Intel Xeon).", "melt and quench of the insulator on the channel with PET-MAD, 10 runs (304 atoms): 759 to 2,053 s each on 16 vCPUs (AMD EPYC, Intel Xeon).", "r²SCAN relaxation of the stack in our DFT code, 10 runs (400 atoms): 301 to 910 s each on 16 vCPUs (AMD EPYC, Intel Xeon)."]}